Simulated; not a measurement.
{"formula": "LuCo4B4", "space_group": "P4_2/nmc", "property": "magnetic moments under pressure", "method": {"name": "r²SCAN, from cells of slightly less and more volume with the shape and atoms relaxed, at 0 K", "program": "dft", "known_error": "In our tests of r²SCAN on three strongly magnetic metals, the net moment's fall with pressure was within 12% of the measured one in two of them, but three times too small in YFe₂, and in 29 crystals whose d ln m/d ln V was 1 or more, another meta-GGA found no magnetic order in half, and typically differed by a factor of two in the rest."}, "notes": ["The remaining notes are on the crystal's structure and ground state.", "r²SCAN can give a metal moments that are too large, or that the real one lacks, and can choose the wrong order."], "caution": "The crystal's structure or ground state is in some doubt; see the notes after the results.", "values": {"log_moment_slope_with_log_volume": 2.61, "hydrostatic_bulk_modulus_GPa": 242}, "structure": {"origin_choice": 2, "cell": {"a": 4.963, "c": 6.867}, "sites": [["Lu", "2a", 0.75, 0.25, 0.75], ["Co", "8g", 0.25, 0.504, 0.6147], ["B", "8g", 0.25, 0.0739, 0.9098]], "relaxed_in": "r²SCAN", "starting_structure": "a calculated one from the Materials Project"}, "ground_state": {"method": "r²SCAN", "program": "dft", "energy_above_hull_meV_per_atom": 0, "magnetic_order": "antiferromagnetic"}, "notes_on_the_results": {"notes": ["With 2% less and more volume (steps of 0.02 in ln V), and the shape and atoms relaxed, in the same magnetic order, the pressure changes by +5.05 and −4.63 GPa, which is a bulk modulus of 242 GPa. Each 1% of volume changes a by 0.34% and c by 0.32%.", "The integral of the spin density's size, which is 0.32 μB per atom, changes by −5.21% when squeezed and by +5.22% when stretched, so d ln m/d ln V is 2.61.", "The remaining notes are on the crystal's structure and ground state.", "In its magnetic order, a distortion shifts atoms by up to 0.02 Å, which is averaged out in the structure that is given."]}, "run_times": {"this_property": ["r²SCAN relaxation in a fixed cell, 5 runs (36 atoms, 245 k-points, spin-polarised): from 45 s (2 steps) to 83 s (3 steps) on 16 vCPUs (AMD EPYC), summing to 5.0 min."]}}